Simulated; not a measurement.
{"formula": "Y3Au4Si4", "space_group": "Immm", "property": "orbital make-up of the electronic states", "method": {"name": "r²SCAN, with Löwdin's projections of the states", "program": "our DFT code", "known_error": "In our tests on 61 crystals, our DFT code and VASP agreed within 0.05 eV on a centre and 1 point on a share nine times in ten, but another choice of orbitals often changes a share by 10 to 60% of itself, and typically moves a centre by 0.1 eV, or by 0.3 for an early metal's d and 0.7 for a metal's p."}, "notes": ["Our DFT code projects the states on free atoms' orbitals, made orthogonal by Löwdin's method, and our own script averages over energy, so counts and shares are approximate.", "A shell's centre is the mean energy of the middle 80% of its filled states, over all its element's atoms, and its marks are the means around their 10% and 90% points. Its count includes its share of the bonds, so a formally empty shell has one too.", "Energies are from the Fermi level, and states are counted down to −12 eV, or −17 for Y 4d and Si 3p. A shell may have gaps between its marks, so its centre is a mean and needn't be a level. Weight in a distant band can pull a mark far out, and the centre too.", "Densities of states are of both spins, and are converged to about 5%, except beside narrow peaks and in dips. Those at the Fermi level are averaged over about 0.1 eV, so beside a steep edge they take in its tail.", "The rest of the states lies in shells that aren't named, such as most elements' outer s, or in no orbital, as between the atoms. Most metals' empty p shells aren't projected on, so their neighbours' counts and shares take in part of that weight.", "The d shell of Y is wide enough to take in part of the neighbours' states, so its weight in the filled states and at the Fermi level can be too high.", "These states are calculated without spin–orbit coupling, which would split Au 5d."], "caution": "The crystal's structure or ground state is in some doubt; see the notes after the results.", "values": {"filled_shells": {"Y 4d": {"electrons_per_atom": 2.2, "centre_eV": -3.03, "lower_mark_eV": -8.1, "upper_mark_eV": -0.5}, "Au 5d": {"electrons_per_atom": 9.6, "centre_eV": -5.71, "lower_mark_eV": -7.1, "upper_mark_eV": -3.8}, "Si 3p": {"electrons_per_atom": 3.2, "centre_eV": -3.62, "lower_mark_eV": -7.2, "upper_mark_eV": -1.0}}, "states_at_the_fermi_level_per_eV_per_atom": 0.19, "mean_states_per_eV_per_atom_in_ranges_from_the_fermi_level": {"−1.5 to 0 eV": 0.38, "−0.3 to 0 eV": 0.22, "0 to 0.3 eV": 0.19, "0 to 1.5 eV": 0.34}, "shares_at_the_fermi_level_percent": {"Y 4d": 49, "Si 3p": 27, "Au 5d": 13, "the rest": 12}, "states_at_the_fermi_level_per_eV_per_atom_of_its_element": {"Y 4d": 0.34, "Au 5d": 0.067, "Si 3p": 0.14}}, "structure": {"cell": {"a": 4.276, "b": 6.922, "c": 14.143}, "sites": [["Y", "2a", 0, 0, 0], ["Y", "4j", 0.5, 0, 0.3736], ["Au", "8l", 0, 0.2995, 0.3349], ["Si", "4h", 0, 0.1755, 0.5], ["Si", "4i", 0, 0, 0.2165]], "relaxed_in": "r²SCAN", "starting_structure": "a guess, made by putting other elements into another crystal's structure, and relaxing or resizing it with learned potentials"}, "ground_state": {"method": "r²SCAN", "program": "our DFT code", "energy_above_hull_meV_per_atom": 41, "magnetic_order": "none"}, "notes_on_the_results": {"notes": ["Within 1.5 eV of the Fermi level the density of states, per eV and atom and averaged over about 0.1 eV, is highest (0.57) at −1.20 eV. Within 1.5 eV of the Fermi level it is lowest (0.19) at +0.25 eV.", "The remaining notes are on the crystal's structure and ground state.", "The crystal lies 41 meV per atom above another structure of this formula, one from OQMD in space group Immm too but with its atoms arranged differently."]}, "run_times": {"this_property": ["Our DFT code, r²SCAN single point with density of states (11 atoms, 9×9×9 k-mesh, 16×16×16 k-mesh for the density of states): 48 s on 16 vCPUs (AMD EPYC)."]}}